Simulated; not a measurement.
{"formula": "AgI", "space_group": "F-43m", "property": "lattice thermal conductivity", "of": {"temperature_K": 600}, "method": {"name": "the phonons' Boltzmann equation with three-phonon, four-phonon and isotope scattering, and wave-like tunnelling between branches, on forces from r²SCAN+rVV10", "program": "The DFT code, phono3py 4.13 and FourPhonon 1.3, with our own scripts for the force constants", "known_error": "In our tests near 300 K, some in PBEsol, crystals that were too anharmonic for this method or had imaginary modes came out at 0.3 to 4 times the measured value."}, "notes": ["Wavevectors q are in the reciprocal axes of the conventional cell.", "The values leave out spin–orbit coupling.", "The remaining notes are on the crystal's structure and ground state.", "A real form can lie above another if it is made at high pressure or temperature. DFT can also misrank two forms, as r²SCAN puts rutile above anatase, and hcp Co above bcc.", "r²SCAN+rVV10 puts Cu's and Ag's filled d levels too high, so such a compound's gap is typically 1 to 2 eV too narrow, and can close.", "With spin–orbit coupling a gap in r²SCAN+rVV10 is usually too narrow, so it needn't be nearer the real one than the gap without."], "caution": "Some of these results are doubtful; see the notes after them.", "values": {"conductivity_W_per_m_K": null}, "structure": {"cell": {"a": 6.518}, "sites": [["Ag", "4a", 0, 0, 0], ["I", "4c", 0.25, 0.25, 0.25]], "relaxed_in": "r²SCAN+rVV10", "starting_structure": "a measured one from the Crystallography Open Database"}, "ground_state": {"method": "r²SCAN+rVV10", "program": "dft", "energy_above_hull_meV_per_atom": 22, "magnetic_order": "none"}, "notes_on_the_results": {"notes": ["The conductivity isn't settled, since in displacements as large as thermal motion's at 600 K the cubic forces are 55.0% of the harmonic ones, and we trust force constants of the lattice at rest only up to 30%. The fitted force constants give no imaginary phonon.", "Its phonons' widths are on average 83.9% of their frequencies, counting none as over 100%, where we trust this perturbation theory only up to 8%. Without four-phonon scattering, whose calculated rates are unsure once they are so high, the mean width would be 13.5%. The solution itself came to 0.31 W/(m K), as a mean over directions. That and the figures below may be far off, and count as no values. In our tests, crystals that were too anharmonic mostly came out at 0.4 to 0.9 times their measured conductivities, but CuI at 4 times. The force constants were fitted to the forces in 76 randomly displaced supercells, with Born charges found by perturbation theory with r²SCAN.", "The heat capacity is 1.19 MJ/(m³ K). In displacements as large as classical thermal motion's, the cubic forces are 55% of the harmonic ones. The strongest bonds set that figure, which says little of a loosely held atom. Over all the modes, most of which carry little heat, the phonons' widths are on average 83.9% of their frequencies, and would be 13.5% without four-phonon scattering. Four-phonon collisions make 76% of the scattering of those that carry the heat.", "Half of the heat is carried by phonons below 20 cm⁻¹, and nine tenths below 70, in a spectrum that reaches 125 and whose widest gap runs from 90 to 104. Half is carried by free paths of over 0.77 nm, in modes that hold 1.6% of the heat capacity. Half is carried by phonons that are faster than 1.3 km/s, and half by those that live longer than 0.54 ps. These medians follow whichever modes still carry the heat, so more scattering can raise them.", "By frequency, in steps of 10 cm⁻¹ from zero, the shares of the heat are 21, 29, 14, 3, 5, 10, 8 and 7%, with 3% above 80. By branch, counted from the lowest at each wavevector, they are 18, 25, 56, 1, 1 and 0%.", "These are the 8 modes with the largest shares of the heat on this mesh of 9,261 wavevectors, each with its number of equivalent wavevectors, its frequency, speed and lifetime, and their joint share: branch 3 at q = (1/21, 1/21, 1/21), ×8, 12 cm⁻¹, 2.8 km/s, 5.2 ps, 6.6%; branch 3 at q = (1/7, 1/21, 1/21), ×24, 21 cm⁻¹, 2.5 km/s, 1.9 ps, 4.3%; branch 3 at q = (2/21, 0, 0), ×6, 12 cm⁻¹, 2.5 km/s, 5.0 ps, 3.6%; branch 3 at q = (2/21, 2/21, 0), ×12, 18 cm⁻¹, 2.5 km/s, 2.4 ps, 2.9%; branch 2 at q = (1/21, 1/21, 1/21), ×8, 3 cm⁻¹, 0.71 km/s, 31 ps, 2.6%; branch 1 at q = (1/21, 1/21, 1/21), ×8, 3 cm⁻¹, 0.71 km/s, 31 ps, 2.6%; branch 2 at q = (1/7, 1/7, 1/21), ×24, 11 cm⁻¹, 1.4 km/s, 3.0 ps, 1.9%; branch 2 at q = (1/7, 1/21, 1/21), ×24, 8 cm⁻¹, 0.93 km/s, 6.1 ps, 1.8%. The modes nearest Γ also stand for the longer waves that the mesh misses, so their shares, and those of the lowest frequencies, depend on the mesh. The four-phonon rates are sampled at random, so the lifetime and share of a mode that is scattered mostly that way can be far off.", "It would be the same with one isotope of each element, and the same by relaxation times, which treat every collision as resisting the flow. Tunnelling between modes gives 82% of it, or 0.25 W/(m K), which is left out of the shares of the heat above. In grains of 100 nm, whose walls scatter every phonon, it is 0.31 W/(m K), or 100% as much. That includes 0.25 W/(m K) of tunnelling, which was calculated again with the walls' scattering added to the modes' widths. Of the heat in those grains, tunnelling aside, half is carried below 21 cm⁻¹ and nine tenths below 70, and the lowest three branches carry 98%. Tunnelling isn't calculated again for the mean value with one isotope of each element, but is held at 0.25 W/(m K). No value is given without four-phonon scattering, since it came out over three times as high or unphysical, as can happen where a mode has almost no three-phonon decay on the mesh.", "By the fitted force constants, the lowest optical mode at Γ is 104 cm⁻¹, with 54% of its kinetic energy on Ag and 46% on I; and the lowest mode of the waves that double the cell, at L, is 13 cm⁻¹, moving the atoms mostly across the wavevector, with 55% of its kinetic energy on Ag and 45% on I. Under 40 cm⁻¹ the fit can be off by tens of cm⁻¹, and can hide a weak instability. A mode can be low because its atoms are heavy, so these shares needn't show which atom is held most loosely.", "At 600 K its phonons are strongly damped. Heat then also shifts their frequencies, which is left out, and can change the value by a third or more.", "A separate calculation of its harmonic spectrum, by frozen waves, found no imaginary mode at its own wavevectors.", "The remaining notes are on the crystal's structure and ground state.", "The crystal lies 22 meV per atom above another structure of this formula, one from the Materials Project in space group P6_3mc."]}, "run_times": {"this_property": ["Drawing of randomly displaced supercells: 1 s on 4 vCPUs (AMD EPYC).", "r²SCAN+rVV10 single point, 30 runs: from 7 s (26 atoms, 8 k-points) to 25 s (30 atoms, 20 k-points) on 16 vCPUs, summing to 6.7 min.", "r²SCAN+rVV10 single point, 50 runs: from 9 s (16 atoms, 12 k-points) to 32 s (28 atoms, 6 k-points) on 4 vCPUs (AMD EPYC), summing to 17 min.", "r²SCAN DFPT permittivity and Born charges with their ground state (2 atoms, 6×6×6 k-mesh, 8×8×8 k-mesh for the density and further k-points of its own for the field's response): 17 s on 4 vCPUs (AMD EPYC).", "phono3py and FourPhonon, phonon Boltzmann transport with three-phonon scattering and randomly sampled four-phonon processes, after a fit of force constants to given forces (2 atoms, 9,261 three-phonon q-points): 87 s on 16 vCPUs (AMD EPYC).", "Together these used 3.3 vCPU-hours."]}}